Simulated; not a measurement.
{"material": "Mo on InP(001)", "family": "semiconductors under one contact", "design": {"semiconductor": "InP", "face": "(001)", "contact": "Mo"}, "name": "Mo on InP(001)", "semiconductor": "InP", "semiconductor_face": "(001)", "contact": "Mo", "contact_structure": "bcc", "contact_space_group": "Im-3m", "spin": "none, so any magnetic order is left out", "terminating_element": null, "segregated_element": null, "method": "Periodic cells of alternating semiconductor and contact, each with two interfaces and its own orientation of the contact, which takes the strain. The learned potential PET-MAD chose each cell's endings and arrangement. Our DFT code then relaxed all but the semiconductor's middle in r²SCAN (PAW, 480 eV). A barrier joins r²SCAN's Fermi level to the bulk's HSE06 band edges through the electrostatic potential in that middle, with spin–orbit coupling in the valence edge. It and the interface energy are means of the cell's two interfaces. The interface energy is against the bulk semiconductor and the strained contact, whose strain energy is the learned potential's, at the chemical potentials given, which are in the middle of any range that is left free, and against the pure element for any added atoms. That with no reservoir has each cell at the potentials that favour it least, of those that the two crystals allow. A relaxation has settled once its forces are under 0.12 eV/Å and the next step promises under 0.03 eV, or once they are under 0.35 eV/Å and two steps have gained under 0.03 eV.", "check_against_measurements": {"summary": "The calculated electron barriers were compared with 84 published values, for cleanly laid metals and a few silicides on 16 semiconductors, and their difference between two semiconductors under one contact was 0.42 eV off (root mean square), or 0.38 eV without two partly finished cases. Diamond, SiC, GaN and ZnO were then set aside, as their barriers had been 0.6 to 1.2 eV off in separate checks of changing the contact, and on the other eleven it was 0.30 eV off, against 0.58 eV for predicting none, with barriers that were 0.16 eV too low on average, and nearly 0.4 eV on ZnS, ZnTe and CdTe. The difference between two contacts on one III–V crystal was worse than predicting none, and so was that between two nitrides or other such compounds on Si or Ge. On Ge, counting a later comparison, six of the seven contacts that were calculated under 0.35 eV measure 0.49 to 0.60. The ordered alloys, InAs, GaSb, AlSb, AlP, BP, BAs, BeTe, CdSe, the polar faces of CdS, compound contacts on any of these but Si and Ge, hole barriers, interface energies and the effect of changing the face are unchecked.", "properties": {"electron barrier": {"bar": "missed, with an error in a change of 0.42 eV, against a bar of 0.40 and 1.50 for predicting no change, once two partly finished cases are counted", "least_change_taken_as_resolved": "0.45 eV"}}, "failed": {"a barrier's change between two contacts on one III–V crystal": "an error in a change of 0.22 eV, against a bar of 0.40 and 0.17 for predicting no change", "a barrier's change between two nitrides or other such compounds on Si or Ge": "an error in a change of 0.36 eV, against a bar of 0.40 and 0.26 for predicting no change"}}, "notes": ["every interface is clean and at 0 K; the search lets the outer 3 to 4 Å of each crystal mix, which for a reactive metal can take up most or all of the contact, as that may be only 11 Å thick", "the search is short and can miss the lowest arrangement, and the barriers have no image lowering or band bending", "the k-mesh is shifted to leave out the zone's centre, so states at a band's very edge aren't sampled; a negative barrier means that the Fermi level lies in the band, and its size is rough", "VASP supplied the band edges' small steps from the k-mesh to the true extrema, and the spin–orbit shift"], "caution": "Some of these results are doubtful; see the notes after them.", "electron_barrier_eV": 0.33, "hole_barrier_eV": 1.01, "hse06_band_gap_eV": 1.34, "interface_energy_J_per_m2": 0.71, "interface_energy_with_no_reservoir_J_per_m2": 0.97, "values_are": "means over the cells", "cells_without_a_result": 0, "barrier_standard_error_eV": 0.1, "barrier_standard_error_is": "from the 0.14 eV by which such a contact's cells usually scatter", "chemical_potentials_against_the_elements_eV": {"In": -0.38, "P": -0.38, "Mo": 0.0}, "cells": [{"contact_face": "(100)", "contact_strains_percent": [-1.3, -1.3], "area_angstrom2": 87.1, "formula": "In40Mo72P47", "electron_barrier_eV": 0.31, "hole_barrier_eV": 1.02, "interface_energy_J_per_m2": 0.71, "k_mesh": [4, 4, 1], "largest_force_eV_per_angstrom": 0.118, "relaxation_settled": true, "thickest_mixed_layer_angstrom": 0.0, "contact_atoms": 72, "contact_atoms_over_3.6_angstrom_from_the_semiconductors": 42, "structure_from_the_learned_potential": {"lattice_angstrom": [[4.174, 8.349, 0.0], [-8.349, 4.174, 0.0], [-0.708, -1.681, 37.523]], "species": ["Mo", "Mo", "Mo", "Mo", "Mo", "Mo", "Mo", "Mo", "Mo", "Mo", "Mo", "Mo", "Mo", "Mo", "Mo", "Mo", "Mo", "Mo", "Mo", "Mo", "Mo", "Mo", "Mo", "Mo", "Mo", "Mo", "Mo", "P", "P", "P", "P", "P", "P", "In", "In", "In", "In", "In", "P", "P", "P", "P", "P", "In", "In", "In", "In", "In", "P", "P", "P", "P", "P", "In", "In", "In", "In", "In", "P", "P", "P", "P", "P", "In", "In", "In", "In", "In", "P", "P", "P", "P", "P", "In", "In", "In", "In", "In", "P", "P", "P", "P", "P", "In", "In", "In", "In", "In", "P", "P", "P", "P", "P", "In", "In", "In", "In", "In", "P", "P", "P", "P", "P", "In", "In", "In", "In", "In", "P", "P", "P", "P", "P", "P", "Mo", "Mo", "Mo", "Mo", "Mo", "Mo", "Mo", "Mo", "Mo", "Mo", "Mo", "Mo", "Mo", "Mo", "Mo", "Mo", "Mo", "Mo", "Mo", "Mo", "Mo", "Mo", "Mo", "Mo", "Mo", "Mo", "Mo", "Mo", "Mo", "Mo", "Mo", "Mo", "Mo", "Mo", "Mo", "Mo", "Mo", "Mo", "Mo", "Mo", "Mo", "Mo", "Mo", "Mo", "Mo"], "cartesian_positions_angstrom": [[0.01, 7.625, -16.438], [0.008, 0.681, -16.441], [-4.165, 6.241, -16.412], [-2.776, 9.02, -16.412], [-5.555, 3.46, -16.41], [2.788, 6.241, -16.392], [1.401, 3.458, -16.38], [-2.771, 2.065, -16.394], [-1.382, 4.849, -16.378], [-0.68, 9.725, -14.866], [0.7, 5.544, -14.846], [-3.478, 11.108, -14.87], [-4.859, 8.335, -14.819], [-0.685, 2.765, -14.845], [-3.473, 4.149, -14.82], [-6.239, 5.546, -14.768], [-2.091, 6.937, -14.766], [2.096, 8.328, -14.761], [-0.038, 7.64, -13.304], [-5.547, 3.4, -13.26], [0.05, 0.672, -13.308], [-2.784, 9.089, -13.259], [1.415, 3.5, -13.164], [-4.165, 6.242, -13.12], [2.792, 6.244, -13.141], [-1.396, 4.807, -13.163], [-2.777, 2.07, -13.142], [-0.61, 2.67, -12.155], [-3.555, 4.148, -12.165], [-4.779, 8.34, -12.167], [0.623, 5.639, -12.16], [-0.632, 9.622, -12.103], [-3.529, 11.218, -12.104], [-6.078, 6.182, -10.726], [-2.275, 6.329, -10.735], [-2.341, 2.064, -10.234], [2.354, 6.272, -10.242], [-2.082, 10.433, -10.038], [-6.224, 8.239, -8.943], [-6.217, 4.315, -8.865], [-2.129, 8.2, -8.871], [2.086, 8.34, -8.784], [-2.122, 4.279, -8.945], [-0.044, 8.297, -7.351], [-4.121, 4.215, -7.372], [-4.224, 8.308, -7.374], [0.04, 0.051, -7.347], [0.001, 4.173, -7.495], [-4.182, 2.085, -5.936], [-4.174, 6.261, -5.871], [-4.163, 10.435, -5.934], [0.0, 2.138, -5.916], [0.001, 6.208, -5.915], [2.087, 6.262, -4.428], [-2.087, 2.087, -4.428], [-2.087, 6.262, -4.428], [-2.087, 10.436, -4.428], [-6.262, 6.262, -4.428], [2.087, 8.349, -2.952], [-2.087, 4.174, -2.952], [-2.087, 8.349, -2.952], [-6.262, 4.174, -2.952], [2.087, 4.174, -2.952], [-4.174, 8.349, -1.476], [0.0, 0.0, -1.476], [0.0, 4.174, -1.476], [0.0, 8.349, -1.476], [-4.174, 4.174, -1.476], [-4.174, 10.436, 0.0], [0.0, 2.087, 0.0], [0.0, 6.262, 0.0], [-4.174, 2.087, 0.0], [-4.174, 6.262, 0.0], [-2.087, 6.262, 1.476], [-2.087, 10.436, 1.476], [-6.262, 6.262, 1.476], [2.087, 6.262, 1.476], [-2.087, 2.087, 1.476], [-2.087, 8.349, 2.952], [-6.262, 4.174, 2.952], [2.087, 4.174, 2.952], [2.087, 8.349, 2.952], [-2.087, 4.174, 2.952], [0.0, 4.174, 4.428], [0.0, 8.349, 4.428], [-4.174, 4.174, 4.428], [-4.174, 8.349, 4.428], [0.0, 0.0, 4.428], [0.011, 6.255, 5.912], [-4.24, 2.079, 5.88], [-4.126, 6.27, 5.892], [-4.156, 10.44, 5.944], [-0.016, 2.086, 5.928], [-6.217, 6.281, 7.334], [2.088, 6.228, 7.397], [-2.17, 2.173, 7.331], [-2.058, 6.272, 7.416], [-2.085, 10.316, 7.459], [-2.305, 4.196, 8.878], [1.94, 8.417, 8.802], [-6.105, 8.318, 8.88], [-6.103, 4.154, 8.814], [-1.965, 8.277, 9.021], [0.011, 0.199, 9.912], [-0.044, 4.103, 10.02], [-3.972, 7.76, 10.63], [0.145, 8.567, 10.696], [-4.385, 4.593, 10.745], [0.766, 1.728, 11.961], [-0.769, 6.062, 12.034], [-2.177, 3.1, 12.077], [3.423, 7.324, 12.082], [-2.083, 10.121, 12.091], [2.148, 4.561, 12.118], [-0.011, 3.85, 12.885], [-4.146, 9.427, 13.112], [-5.553, 6.622, 13.111], [1.383, 6.616, 13.148], [-4.196, 2.448, 13.097], [-2.765, 5.239, 13.173], [-1.345, 1.101, 13.183], [-6.97, 3.835, 13.18], [-1.375, 8.069, 13.216], [-4.872, 4.549, 14.701], [-3.468, 7.329, 14.722], [0.684, 8.738, 14.714], [0.704, 1.79, 14.744], [2.08, 4.532, 14.744], [-2.097, 3.182, 14.752], [-0.712, 5.934, 14.759], [3.49, 7.34, 14.771], [-2.077, 10.122, 14.791], [-0.004, 3.858, 16.291], [-4.173, 9.421, 16.312], [-4.17, 2.472, 16.315], [-5.561, 6.641, 16.342], [-2.785, 5.25, 16.337], [-1.391, 8.029, 16.338], [1.387, 6.638, 16.342], [-6.951, 3.865, 16.335], [-1.389, 1.08, 16.348], [2.087, 4.554, 17.918], [-3.481, 7.336, 17.912], [-0.695, 5.948, 17.91], [0.696, 1.773, 17.918], [-4.87, 4.559, 17.905], [-2.087, 3.163, 17.925], [3.476, 7.341, 17.907], [-2.086, 10.123, 17.931], [0.701, 8.73, 17.909], [-0.003, 3.863, 19.516], [-5.568, 6.64, 19.536], [-2.786, 5.251, 19.547], [-1.389, 1.076, 19.532], [-6.957, 3.864, 19.544], [-4.175, 2.474, 19.528], [1.39, 6.644, 19.543], [-4.178, 9.431, 19.516], [-1.39, 8.031, 19.522]]}, "structure_relaxed_in_r2scan": {"lattice_angstrom": [[4.174, 8.349, 0.0], [-8.349, 4.174, 0.0], [-0.714, -1.707, 37.469]], "species": ["Mo", "Mo", "Mo", "Mo", "Mo", "Mo", "Mo", "Mo", "Mo", "Mo", "Mo", "Mo", "Mo", "Mo", "Mo", "Mo", "Mo", "Mo", "Mo", "Mo", "Mo", "Mo", "Mo", "Mo", "Mo", "Mo", "Mo", "P", "P", "P", "P", "P", "P", "In", "In", "In", "In", "In", "P", "P", "P", "P", "P", "In", "In", "In", "In", "In", "P", "P", "P", "P", "P", "In", "In", "In", "In", "In", "P", "P", "P", "P", "P", "In", "In", "In", "In", "In", "P", "P", "P", "P", "P", "In", "In", "In", "In", "In", "P", "P", "P", "P", "P", "In", "In", "In", "In", "In", "P", "P", "P", "P", "P", "In", "In", "In", "In", "In", "P", "P", "P", "P", "P", "In", "In", "In", "In", "In", "P", "P", "P", "P", "P", "P", "Mo", "Mo", "Mo", "Mo", "Mo", "Mo", "Mo", "Mo", "Mo", "Mo", "Mo", "Mo", "Mo", "Mo", "Mo", "Mo", "Mo", "Mo", "Mo", "Mo", "Mo", "Mo", "Mo", "Mo", "Mo", "Mo", "Mo", "Mo", "Mo", "Mo", "Mo", "Mo", "Mo", "Mo", "Mo", "Mo", "Mo", "Mo", "Mo", "Mo", "Mo", "Mo", "Mo", "Mo", "Mo"], "cartesian_positions_angstrom": [[0.003, 7.63, -16.418], [0.006, 0.678, -16.421], [-4.169, 6.242, -16.386], [-2.789, 9.026, -16.391], [-5.552, 3.461, -16.384], [2.785, 6.25, -16.389], [1.405, 3.464, -16.38], [-2.776, 2.061, -16.383], [-1.394, 4.845, -16.374], [-0.694, 9.728, -14.821], [0.691, 5.546, -14.819], [-3.473, 11.106, -14.826], [-4.87, 8.341, -14.787], [-0.682, 2.766, -14.82], [-3.469, 4.145, -14.779], [-6.23, 5.556, -14.765], [-2.109, 6.932, -14.762], [2.093, 8.331, -14.791], [-0.044, 7.637, -13.322], [-5.552, 3.386, -13.227], [0.054, 0.676, -13.326], [-2.79, 9.104, -13.237], [1.399, 3.538, -13.184], [-4.177, 6.245, -13.091], [2.78, 6.259, -13.157], [-1.396, 4.786, -13.169], [-2.77, 2.055, -13.161], [-0.61, 2.648, -12.13], [-3.542, 4.118, -12.159], [-4.803, 8.372, -12.173], [0.62, 5.666, -12.127], [-0.612, 9.588, -12.067], [-3.553, 11.254, -12.061], [-5.872, 6.191, -10.652], [-2.418, 6.309, -10.677], [-2.406, 2.088, -10.243], [2.416, 6.252, -10.246], [-2.074, 10.431, -10.042], [-6.224, 8.236, -8.929], [-6.225, 4.303, -8.855], [-2.119, 8.203, -8.865], [2.09, 8.342, -8.825], [-2.119, 4.276, -8.924], [-0.022, 8.288, -7.361], [-4.13, 4.201, -7.361], [-4.212, 8.314, -7.368], [0.022, 0.051, -7.358], [0.003, 4.169, -7.478], [-4.18, 2.073, -5.926], [-4.174, 6.26, -5.867], [-4.168, 10.44, -5.926], [-0.002, 2.131, -5.906], [0.002, 6.21, -5.907], [2.087, 6.262, -4.428], [-2.087, 2.087, -4.428], [-2.087, 6.262, -4.428], [-2.087, 10.436, -4.428], [-6.262, 6.262, -4.428], [2.087, 8.349, -2.952], [-2.087, 4.174, -2.952], [-2.087, 8.349, -2.952], [-6.262, 4.174, -2.952], [2.087, 4.174, -2.952], [-4.174, 8.349, -1.476], [0.0, 0.0, -1.476], [0.0, 4.174, -1.476], [0.0, 8.349, -1.476], [-4.174, 4.174, -1.476], [-4.174, 10.436, 0.0], [0.0, 2.087, 0.0], [0.0, 6.262, 0.0], [-4.174, 2.087, 0.0], [-4.174, 6.262, 0.0], [-2.087, 6.262, 1.476], [-2.087, 10.436, 1.476], [-6.262, 6.262, 1.476], [2.087, 6.262, 1.476], [-2.087, 2.087, 1.476], [-2.087, 8.349, 2.952], [-6.262, 4.174, 2.952], [2.087, 4.174, 2.952], [2.087, 8.349, 2.952], [-2.087, 4.174, 2.952], [0.0, 4.174, 4.428], [0.0, 8.349, 4.428], [-4.174, 4.174, 4.428], [-4.174, 8.349, 4.428], [0.0, 0.0, 4.428], [0.014, 6.26, 5.893], [-4.228, 2.084, 5.871], [-4.133, 6.274, 5.885], [-4.135, 10.444, 5.947], [-0.019, 2.089, 5.926], [-6.223, 6.27, 7.338], [2.092, 6.258, 7.376], [-2.174, 2.192, 7.339], [-2.05, 6.278, 7.395], [-2.049, 10.361, 7.474], [-2.3, 4.222, 8.874], [1.958, 8.427, 8.802], [-6.181, 8.346, 8.854], [-6.053, 4.187, 8.866], [-1.94, 8.283, 8.994], [0.034, 0.22, 9.908], [-0.077, 4.06, 10.095], [-4.061, 8.09, 10.493], [0.167, 8.292, 10.698], [-4.286, 4.92, 10.714], [0.781, 1.709, 11.959], [-0.814, 5.99, 12.027], [-2.21, 3.052, 12.089], [3.396, 7.3, 12.04], [-2.042, 10.093, 12.115], [2.113, 4.524, 12.156], [-0.043, 3.811, 12.97], [-4.143, 9.418, 13.113], [-5.552, 6.596, 13.121], [1.366, 6.595, 13.116], [-4.204, 2.428, 13.248], [-2.777, 5.189, 13.218], [-1.36, 1.057, 13.184], [-6.98, 3.795, 13.165], [-1.393, 8.033, 13.238], [-4.884, 4.518, 14.737], [-3.477, 7.31, 14.738], [0.677, 8.701, 14.747], [0.696, 1.746, 14.718], [2.072, 4.515, 14.741], [-2.103, 3.139, 14.754], [-0.717, 5.91, 14.754], [3.479, 7.309, 14.74], [-2.086, 10.099, 14.791], [-0.013, 3.83, 16.303], [-4.181, 9.401, 16.32], [-4.183, 2.446, 16.362], [-5.568, 6.616, 16.342], [-2.791, 5.225, 16.349], [-1.408, 8.006, 16.35], [1.378, 6.612, 16.33], [-6.961, 3.832, 16.339], [-1.403, 1.048, 16.345], [2.071, 4.531, 17.889], [-3.495, 7.316, 17.896], [-0.705, 5.917, 17.88], [0.687, 1.75, 17.877], [-4.882, 4.536, 17.9], [-2.092, 3.143, 17.9], [3.468, 7.312, 17.874], [-2.104, 10.099, 17.918], [0.688, 8.701, 17.9], [-0.017, 3.836, 19.511], [-5.58, 6.626, 19.524], [-2.8, 5.224, 19.548], [-1.402, 1.058, 19.526], [-6.962, 3.84, 19.541], [-4.184, 2.44, 19.526], [1.381, 6.622, 19.513], [-4.183, 9.401, 19.513], [-1.404, 8.011, 19.523]]}}, {"contact_face": "(100)", "contact_strains_percent": [4.7, 4.7], "area_angstrom2": 87.1, "formula": "In40Mo72P48", "electron_barrier_eV": 0.35, "hole_barrier_eV": 0.99, "interface_energy_J_per_m2": 0.71, "rough_electron_barriers_at_the_semiconductors_upper_and_lower_faces_from_the_field_in_its_middle_eV": [0.29, 0.41], "k_mesh": [4, 4, 1], "largest_force_eV_per_angstrom": 0.117, "relaxation_settled": true, "thickest_mixed_layer_angstrom": 0.0, "contact_atoms": 72, "contact_atoms_over_3.6_angstrom_from_the_semiconductors": 43, "structure_from_the_learned_potential": {"lattice_angstrom": [[4.174, 8.349, 0.0], [-8.349, 4.174, 0.0], [0.128, 3.028, 38.762]], "species": ["Mo", "Mo", "Mo", "Mo", "Mo", "Mo", "Mo", "Mo", "Mo", "Mo", "Mo", "Mo", "Mo", "Mo", "Mo", "Mo", "Mo", "Mo", "Mo", "Mo", "Mo", "Mo", "Mo", "Mo", "P", "P", "P", "P", "P", "P", "In", "In", "In", "In", "In", "P", "P", "P", "P", "P", "In", "In", "In", "In", "In", "P", "P", "P", "P", "P", "In", "In", "In", "In", "In", "P", "P", "P", "P", "P", "In", "In", "In", "In", "In", "P", "P", "P", "P", "P", "In", "In", "In", "In", "In", "P", "P", "P", "P", "P", "In", "In", "In", "In", "In", "P", "P", "P", "P", "P", "In", "In", "In", "In", "In", "P", "P", "P", "P", "P", "In", "In", "In", "In", "In", "P", "P", "P", "P", "P", "P", "P", "Mo", "Mo", "Mo", "Mo", "Mo", "Mo", "Mo", "Mo", "Mo", "Mo", "Mo", "Mo", "Mo", "Mo", "Mo", "Mo", "Mo", "Mo", "Mo", "Mo", "Mo", "Mo", "Mo", "Mo", "Mo", "Mo", "Mo", "Mo", "Mo", "Mo", "Mo", "Mo", "Mo", "Mo", "Mo", "Mo", "Mo", "Mo", "Mo", "Mo", "Mo", "Mo", "Mo", "Mo", "Mo", "Mo", "Mo", "Mo"], "cartesian_positions_angstrom": [[0.585, 8.79, -16.208], [-0.466, 1.464, -16.188], [-2.526, 7.732, -16.185], [-3.571, 10.836, -16.183], [-1.516, 4.567, -16.185], [-4.628, 3.519, -16.188], [1.624, 5.631, -16.155], [-5.665, 6.675, -16.153], [2.648, 7.72, -14.739], [-6.686, 4.582, -14.741], [-4.62, 8.754, -14.688], [0.579, 3.557, -14.687], [-0.454, 6.68, -14.671], [-3.584, 5.627, -14.663], [-2.556, 2.516, -14.615], [-1.489, 9.793, -14.616], [0.609, 8.716, -13.171], [-2.615, 7.645, -13.134], [-1.423, 4.672, -13.13], [-0.416, 1.479, -13.117], [-3.629, 10.848, -13.111], [-4.627, 3.547, -13.102], [1.654, 5.616, -12.95], [-5.693, 6.701, -12.948], [-6.736, 4.517, -12.254], [2.696, 7.816, -12.239], [-4.543, 8.783, -12.118], [0.502, 3.544, -12.116], [-3.615, 5.541, -12.093], [-0.432, 6.782, -12.08], [-2.538, 2.144, -10.923], [-1.65, 10.439, -10.767], [-6.027, 6.318, -10.153], [1.861, 6.163, -10.145], [-2.059, 6.248, -10.038], [-2.083, 3.984, -8.939], [2.019, 8.456, -8.992], [-2.08, 8.51, -8.926], [-6.224, 4.079, -8.923], [-6.258, 8.329, -8.627], [0.019, 8.375, -7.409], [-4.174, 4.145, -7.406], [-4.093, 8.408, -7.301], [-0.034, 0.006, -7.513], [-0.084, 4.113, -7.305], [-4.173, 2.084, -5.897], [-4.15, 6.251, -5.926], [-4.169, 10.511, -5.905], [-0.008, 2.015, -5.9], [-0.018, 6.268, -5.928], [2.087, 6.262, -4.428], [-2.087, 2.087, -4.428], [-2.087, 6.262, -4.428], [-2.087, 10.436, -4.428], [-6.262, 6.262, -4.428], [2.087, 8.349, -2.952], [-2.087, 4.174, -2.952], [-2.087, 8.349, -2.952], [-6.262, 4.174, -2.952], [2.087, 4.174, -2.952], [-4.174, 8.349, -1.476], [0.0, 0.0, -1.476], [0.0, 4.174, -1.476], [0.0, 8.349, -1.476], [-4.174, 4.174, -1.476], [-4.174, 10.436, 0.0], [0.0, 2.087, 0.0], [0.0, 6.262, 0.0], [-4.174, 2.087, 0.0], [-4.174, 6.262, 0.0], [-2.087, 6.262, 1.476], [-2.087, 10.436, 1.476], [-6.262, 6.262, 1.476], [2.087, 6.262, 1.476], [-2.087, 2.087, 1.476], [-2.087, 8.349, 2.952], [-6.262, 4.174, 2.952], [2.087, 4.174, 2.952], [2.087, 8.349, 2.952], [-2.087, 4.174, 2.952], [0.0, 4.174, 4.428], [0.0, 8.349, 4.428], [-4.174, 4.174, 4.428], [-4.174, 8.349, 4.428], [0.0, 0.0, 4.428], [0.065, 6.263, 5.918], [-4.219, 2.084, 5.92], [-4.178, 6.265, 5.892], [-4.156, 10.437, 5.931], [-0.029, 2.081, 5.908], [-6.277, 6.253, 7.351], [2.144, 6.286, 7.441], [-2.134, 2.113, 7.37], [-2.057, 6.244, 7.309], [-2.108, 10.427, 7.455], [-2.201, 4.206, 8.838], [-2.152, 8.26, 8.868], [2.017, 4.156, 8.882], [2.163, 8.424, 8.92], [-6.197, 4.196, 8.919], [-4.286, 7.501, 10.232], [-0.013, 8.246, 10.253], [0.119, 0.662, 10.339], [-0.136, 4.244, 10.322], [-4.181, 4.296, 10.573], [0.722, 6.584, 12.257], [-1.419, 2.366, 12.327], [-0.378, 9.836, 12.318], [-3.417, 8.738, 12.392], [-2.389, 5.559, 12.402], [-6.558, 7.512, 12.424], [-4.459, 11.698, 12.43], [-0.298, 4.488, 13.152], [-3.426, 3.455, 13.257], [2.721, 5.522, 13.314], [-4.446, 6.624, 13.272], [0.623, 1.377, 13.312], [-1.333, 7.588, 13.328], [1.734, 8.656, 13.345], [-2.413, 10.682, 13.411], [-5.521, 4.503, 14.859], [-1.358, 2.4, 14.91], [-0.312, 9.716, 14.93], [0.719, 6.556, 14.925], [-2.408, 5.533, 14.941], [-6.59, 7.576, 14.952], [-3.468, 8.634, 14.936], [3.852, 7.64, 14.96], [-0.328, 4.483, 16.384], [-3.477, 3.448, 16.401], [-5.536, 9.699, 16.413], [-4.511, 6.543, 16.407], [1.765, 8.664, 16.418], [-1.375, 7.62, 16.414], [-7.614, 5.523, 16.423], [-2.403, 10.773, 16.438], [-0.325, 9.704, 17.969], [0.721, 6.574, 17.966], [-4.498, 11.787, 17.976], [-3.453, 8.662, 17.962], [-2.413, 5.529, 17.969], [-1.37, 2.396, 17.952], [-6.582, 7.616, 17.972], [-5.543, 4.484, 17.956], [-2.415, 10.741, 19.505], [-1.364, 7.616, 19.497], [1.762, 8.656, 19.509], [-5.546, 9.705, 19.509], [-4.496, 6.578, 19.495], [-3.453, 3.437, 19.488], [-0.323, 4.487, 19.486], [-7.633, 5.531, 19.5], [-4.495, 11.79, 21.038], [-3.453, 8.656, 21.05], [-0.328, 9.705, 21.05], [0.713, 6.571, 21.035], [-6.589, 7.615, 21.034], [-5.542, 4.486, 21.046], [-2.412, 5.529, 21.049], [-1.367, 2.401, 21.028]]}, "structure_relaxed_in_r2scan": {"lattice_angstrom": [[4.174, 8.349, 0.0], [-8.349, 4.174, 0.0], [0.133, 3.035, 38.669]], "species": ["Mo", "Mo", "Mo", "Mo", "Mo", "Mo", "Mo", "Mo", "Mo", "Mo", "Mo", "Mo", "Mo", "Mo", "Mo", "Mo", "Mo", "Mo", "Mo", "Mo", "Mo", "Mo", "Mo", "Mo", "P", "P", "P", "P", "P", "P", "In", "In", "In", "In", "In", "P", "P", "P", "P", "P", "In", "In", "In", "In", "In", "P", "P", "P", "P", "P", "In", "In", "In", "In", "In", "P", "P", "P", "P", "P", "In", "In", "In", "In", "In", "P", "P", "P", "P", "P", "In", "In", "In", "In", "In", "P", "P", "P", "P", "P", "In", "In", "In", "In", "In", "P", "P", "P", "P", "P", "In", "In", "In", "In", "In", "P", "P", "P", "P", "P", "In", "In", "In", "In", "In", "P", "P", "P", "P", "P", "P", "P", "Mo", "Mo", "Mo", "Mo", "Mo", "Mo", "Mo", "Mo", "Mo", "Mo", "Mo", "Mo", "Mo", "Mo", "Mo", "Mo", "Mo", "Mo", "Mo", "Mo", "Mo", "Mo", "Mo", "Mo", "Mo", "Mo", "Mo", "Mo", "Mo", "Mo", "Mo", "Mo", "Mo", "Mo", "Mo", "Mo", "Mo", "Mo", "Mo", "Mo", "Mo", "Mo", "Mo", "Mo", "Mo", "Mo", "Mo", "Mo"], "cartesian_positions_angstrom": [[0.586, 8.769, -16.17], [-0.458, 1.457, -16.167], [-2.525, 7.712, -16.158], [-3.564, 10.839, -16.158], [-1.499, 4.578, -16.16], [-4.606, 3.525, -16.155], [1.634, 5.627, -16.129], [-5.659, 6.669, -16.13], [2.669, 7.72, -14.728], [-6.69, 4.59, -14.729], [-4.639, 8.743, -14.667], [0.61, 3.558, -14.669], [-0.449, 6.66, -14.654], [-3.581, 5.635, -14.658], [-2.516, 2.515, -14.601], [-1.516, 9.788, -14.607], [0.613, 8.706, -13.172], [-2.594, 7.636, -13.108], [-1.43, 4.668, -13.114], [-0.414, 1.473, -13.114], [-3.603, 10.829, -13.096], [-4.626, 3.562, -13.114], [1.668, 5.616, -12.967], [-5.678, 6.682, -12.973], [-6.721, 4.533, -12.248], [2.704, 7.789, -12.229], [-4.53, 8.767, -12.081], [0.515, 3.551, -12.086], [-3.617, 5.53, -12.059], [-0.42, 6.792, -12.033], [-2.593, 2.164, -10.942], [-1.753, 10.435, -10.762], [-5.975, 6.339, -10.164], [1.817, 6.179, -10.15], [-2.082, 6.266, -10.031], [-2.085, 3.984, -8.955], [2.011, 8.477, -8.995], [-2.081, 8.519, -8.908], [-6.216, 4.093, -8.928], [-6.259, 8.344, -8.634], [0.023, 8.377, -7.402], [-4.167, 4.144, -7.408], [-4.099, 8.415, -7.297], [-0.033, 0.009, -7.525], [-0.085, 4.107, -7.317], [-4.173, 2.088, -5.885], [-4.153, 6.253, -5.923], [-4.173, 10.519, -5.899], [-0.009, 2.015, -5.898], [-0.02, 6.264, -5.926], [2.087, 6.262, -4.428], [-2.087, 2.087, -4.428], [-2.087, 6.262, -4.428], [-2.087, 10.436, -4.428], [-6.262, 6.262, -4.428], [2.087, 8.349, -2.952], [-2.087, 4.174, -2.952], [-2.087, 8.349, -2.952], [-6.262, 4.174, -2.952], [2.087, 4.174, -2.952], [-4.174, 8.349, -1.476], [0.0, 0.0, -1.476], [0.0, 4.174, -1.476], [0.0, 8.349, -1.476], [-4.174, 4.174, -1.476], [-4.174, 10.436, 0.0], [0.0, 2.087, 0.0], [0.0, 6.262, 0.0], [-4.174, 2.087, 0.0], [-4.174, 6.262, 0.0], [-2.087, 6.262, 1.476], [-2.087, 10.436, 1.476], [-6.262, 6.262, 1.476], [2.087, 6.262, 1.476], [-2.087, 2.087, 1.476], [-2.087, 8.349, 2.952], [-6.262, 4.174, 2.952], [2.087, 4.174, 2.952], [2.087, 8.349, 2.952], [-2.087, 4.174, 2.952], [0.0, 4.174, 4.428], [0.0, 8.349, 4.428], [-4.174, 4.174, 4.428], [-4.174, 8.349, 4.428], [0.0, 0.0, 4.428], [0.066, 6.264, 5.913], [-4.227, 2.085, 5.919], [-4.188, 6.267, 5.89], [-4.163, 10.44, 5.925], [-0.033, 2.082, 5.914], [-6.28, 6.259, 7.37], [2.143, 6.298, 7.45], [-2.145, 2.121, 7.383], [-2.058, 6.244, 7.305], [-2.117, 10.426, 7.462], [-2.203, 4.221, 8.847], [-2.17, 8.259, 8.862], [2.022, 4.167, 8.894], [2.119, 8.426, 8.936], [-6.211, 4.199, 8.933], [-4.29, 7.501, 10.251], [-0.06, 8.23, 10.292], [0.082, 0.68, 10.326], [-0.136, 4.297, 10.341], [-4.189, 4.293, 10.599], [0.74, 6.553, 12.23], [-1.412, 2.394, 12.278], [-0.387, 9.876, 12.296], [-3.383, 8.731, 12.381], [-2.364, 5.556, 12.402], [-6.561, 7.507, 12.393], [-4.423, 11.724, 12.433], [-0.299, 4.434, 13.189], [-3.445, 3.474, 13.265], [2.751, 5.496, 13.297], [-4.458, 6.57, 13.254], [0.626, 1.375, 13.303], [-1.351, 7.609, 13.308], [1.734, 8.668, 13.31], [-2.406, 10.698, 13.435], [-5.504, 4.52, 14.839], [-1.357, 2.411, 14.904], [-0.282, 9.694, 14.923], [0.743, 6.559, 14.925], [-2.382, 5.545, 14.939], [-6.572, 7.598, 14.928], [-3.466, 8.627, 14.938], [3.829, 7.632, 14.968], [-0.319, 4.475, 16.359], [-3.46, 3.444, 16.372], [-5.538, 9.694, 16.388], [-4.502, 6.56, 16.387], [1.763, 8.668, 16.393], [-1.364, 7.613, 16.388], [-7.618, 5.522, 16.386], [-2.408, 10.753, 16.407], [-0.32, 9.712, 17.934], [0.737, 6.577, 17.935], [-4.48, 11.789, 17.945], [-3.442, 8.662, 17.935], [-2.399, 5.532, 17.942], [-1.361, 2.392, 17.916], [-6.575, 7.61, 17.928], [-5.53, 4.489, 17.924], [-2.398, 10.746, 19.459], [-1.361, 7.616, 19.452], [1.77, 8.662, 19.458], [-5.534, 9.703, 19.46], [-4.485, 6.568, 19.454], [-3.453, 3.45, 19.445], [-0.316, 4.484, 19.438], [-7.616, 5.524, 19.453], [-4.484, 11.793, 20.995], [-3.443, 8.654, 21.0], [-0.316, 9.709, 21.001], [0.725, 6.571, 20.991], [-6.577, 7.617, 20.98], [-5.532, 4.491, 20.992], [-2.397, 5.529, 21.004], [-1.354, 2.408, 20.974]]}}], "notes_on_the_results": {"notes": ["in cells 1 and 2 the two interfaces together are rich in the semiconductor's anions, as the search could choose among a face's endings and add atoms; a real contact with fewer to draw on could have another barrier", "the search could add or remove atoms at the chemical potentials given, as if from a reservoir, and the interface energy includes what that gained; had the two crystals been their only source, with pure elements left over, the same cells would give 0.97 J/m², or less if those elements reacted in turn"]}, "run_times": ["structure search with the learned potential PET-MAD, 7 runs (96 to 192 atoms): 434 to 864 s each on 16 vCPUs (AMD EPYC, Intel Xeon).", "r²SCAN relaxation in our DFT code, 2 runs (159 to 160 atoms): 207 to 313 s each on 16 vCPUs (AMD EPYC).", "r²SCAN single point in our DFT code (159 atoms): 226 s on 60 vCPUs (AMD EPYC).", "r²SCAN single point in our DFT code (160 atoms): 395 s on 60 vCPUs (AMD EPYC)."]}